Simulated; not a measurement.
{"formula": "RhAsS", "space_group": "P2_13", "property": "spin–orbit splittings at the band edges", "method": {"name": "r²SCAN with spin–orbit coupling", "program": "dft", "known_error": "In our tests on 11 semiconductors with no atom heavier than tellurium, r²SCAN's split-off energies were typically 5% under the measured ones (in Carrier and Wei, arXiv:cond-mat/0403409), while its gaps are usually too narrow, and its spin splittings have had only one test against measurement (Sakano et al., arXiv:1205.3005)."}, "notes": ["The bands, and so the gap, were made self-consistent with spin–orbit coupling, with no atom moved.", "Coordinates of k are in the reciprocal axes of the conventional cell.", "The remaining notes are on the crystal's structure and ground state.", "The gap in r²SCAN is typically 20 to 30% too narrow, by our tests."], "structure": {"cell": {"a": 5.808}, "sites": [["Rh", "4a", 0.2526, 0.2526, 0.2526], ["As", "4a", 0.6347, 0.6347, 0.6347], ["S", "4a", 0.8628, 0.8628, 0.8628]], "relaxed_in": "r²SCAN", "starting_structure": "a calculated one from the Materials Project"}, "values": {"r²SCAN_gap_without_the_coupling_eV": 1.42, "r²SCAN_gap_with_the_coupling_eV": 1.38, "valence_top_at": "near k = (0.41, 0.39, 0.01)", "conduction_bottom_at": "near k = (0.44, 0.44, 0.44)", "valence_spin_splitting_meV": 57, "conduction_spin_splitting_meV": 22}, "measured": ["Measured on RhAsS (phase not stated): band gap 1.2 eV."], "ground_state": {"method": "r²SCAN", "program": "dft", "energy_above_hull_meV_per_atom": 7, "magnetic_order": "none"}, "notes_on_the_results": {"notes": ["Without the coupling, neither edge is a threefold level that lies clear of the other bands, so no split-off energy is given.", "Spins at the valence edge: the band's two branches lie 57 meV apart. The edge lies 0.155 Å⁻¹ from M, where time reversal makes them meet, and 207 meV higher than the band there. That is more than the splitting, so the edge has been moved by something else, and no linear coefficient describes it.", "Spins at the conduction edge: the band's two branches lie 22 meV apart. The edge lies 0.104 Å⁻¹ from R, where time reversal makes them meet, and 39 meV lower than the band there. That is more than the splitting, so the edge has been moved by something else, and no linear coefficient describes it.", "The remaining notes are on the crystal's structure and ground state.", "The crystal lies 7 meV per atom above another structure of this formula, one built by analogy with a form of CoAsS, in space group Pca2_1."]}, "run_times": {"this_property": ["r²SCAN+SOC single point with band energies (12 atoms, 54 k-points, with a search for the band edges over many further k-points): 43 s on 16 vCPUs (AMD EPYC)."]}}